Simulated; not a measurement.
{"formula": "Ca8In2Bi", "space_group": "Immm", "property": "Bader charges", "method": {"name": "r²SCAN, with Bader's analysis of the density", "program": "our DFT code", "known_error": "In our tests on over 100 crystals, our DFT code's and VASP's mean charges of an element differed by 0.01 e in the median, and by about 0.3 e at most, in perchlorates, where our DFT code's match a calculation with all the electrons."}, "notes": ["Sites are numbered by element in the order of the structure's list, and are given only where an element's atoms differ by 0.05 e or more.", "A Bader charge is not an oxidation state: in a salt it's usually smaller, and in an alloy it also counts how the atoms share the space.", "Our own script averages the atoms' charges, and gives any maximum of the density on a bond between two like atoms of a non-metal or metalloid to those atoms.", "The values leave out spin–orbit coupling."], "caution": "Some of these results are doubtful; see the notes after them.", "values": {"mean_charges_e": null}, "structure": {"cell": {"a": 5.54, "b": 7.733, "c": 16.995}, "sites": [["Ca", "4g", 0, 0.2699, 0], ["Ca", "4i", 0, 0, 0.1855], ["Ca", "8l", 0, 0.23, 0.3548], ["In", "4j", 0.5, 0, 0.3147], ["Bi", "2b", 0, 0.5, 0.5]], "relaxed_in": "r²SCAN", "starting_structure": "a calculated one from the Alexandria database"}, "ground_state": {"method": "r²SCAN", "program": "our DFT code", "energy_above_hull_meV_per_atom": 111, "magnetic_order": "ferromagnetic", "kind_of_order_is_decided_in_this_method": false}, "notes_on_the_results": {"notes": ["A run for this analysis departs from the ground state's: a moment differs by 0.46 μB. So one of the two isn't converged, or they are in different states. For that reason its figures, which follow, don't count as the crystal's values.", "Bader charges, in e, as each element's mean: Ca +1.14, In −3.24 and Bi −2.67.", "Where an element's atoms differ, their charges by site are: Ca1 +1.16, Ca2 +1.03 and Ca3 +1.20.", "The atoms' regions have mean volumes, in Å³, of: Ca 19.6, In 70.6 and Bi 66.3.", "The remaining notes are on the crystal's structure and ground state.", "The magnetic order is undecided, since a rougher run with opposed spins, which are slight within the atomic spheres, ended near or below parallel spins and wasn't followed up. DFT often gives a metal weak moments that the real one lacks, so this one's may not be real."]}, "run_times": {"this_property": ["Our DFT code, r²SCAN single point with Bader charges (11 atoms, 243 k-points, spin-polarised): 61 s on 16 vCPUs (Intel Xeon)."]}}